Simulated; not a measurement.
{"guest": "Mg", "face": "PtSi(011)", "about": "Mg in place of Pt, from the face inwards. That bears on whether it gathers at the face of a growing film of PtSi, or is buried in it. The face was cut from the crystal with a = 5.66, b = 3.63, c = 5.97 Å, with Si outermost.", "method": "Plane-wave PAW DFT in VASP 6.6.1, with its usual datasets at 450 eV. rev-vdW-DF2 made the structures, from the proposals of the learned potential PET-MAD. RPBE, BEEF-vdW and r²SCAN+rVV10 are single points on those, with all lengths scaled to each one's own lattice. The face is an ideal one, in a small cell with no other defect, and energies are electronic unless they say otherwise. The slab is Pt32Si32, 11.3 Å thick with its lowest 20 atoms held, in a cell of 0.79 nm² by 24.9 Å. Its k-mesh is 3×3 for structures and 4×4 shifted for energies, which are extrapolated from a Gaussian smearing of 0.2 eV, and have a dipole correction. The slab's runs have no spin, and each state was tested for a magnet from one start in rev-vdW-DF2. As the clean slab relaxed, an atom moved by 0.34 Å from the ideal cut. Against rev-vdW-DF2's, lengths are +0.7% in RPBE, +0.5% in BEEF-vdW, -0.5% in r²SCAN+rVV10. The guest is counted from solid Mg, and the atom that it replaces from solid Pt, which needn't be in equilibrium with this compound.", "search": "One Pt atom was replaced in each of 2 of its planes. At each site, PET-MAD relaxed 32 starts up to 1.5 Å off the site, and DFT the lowest one or two that stayed within 2.4 Å of it and left the other atoms on theirs. Any structure in which whole planes of the film had slid was set aside, even if lower, since these values are for the unfaulted film. The guest may be lower between the atoms, on top of the face, or where a neighbour has filled the site, none of which is sought here, and nor is any barrier.", "known_errors": ["Our check against measurements, mostly quoted ones, had only lone atoms in pure metals, with no halogen and only two on a lattice site. It added the interstitials' zero-point energies. For the deepest H's energy against the enthalpy of solution in the bulk, in 14 cases (H), rev-vdW-DF2 was off by a mean 0.11 eV (24% of their mean size), and by 21% in the changes between them, which met our mark. The first figure is 42% in RPBE, 52% in BEEF-vdW and 23% in r²SCAN+rVV10. For the face's state against the deepest, beside the enthalpy of segregation, in 15 cases (C, S, Si and H), rev-vdW-DF2 was off by a mean 0.29 eV (23% of their mean size), and by 56% in the changes between them, which missed our mark. The first figure is 25% in RPBE, 25% in BEEF-vdW and 30% in r²SCAN+rVV10. Those on a lattice site were off by 0.70 eV (50%) and 0.75 eV (79%), against measurements that we had marked beforehand as weak.", "In random samples, the differences between a case's states and tops moved by a mean 0.01 eV (1% of their mean size) and at most 0.10 eV, in 174 cases, with two more k-points each way in rev-vdW-DF2. Lone atoms' formation energies then moved by a mean 0.01 eV (1% of their mean size) and at most 0.14 eV, in 171 cases. The Bader charges' grid wasn't tested.", "Our DFT code, a second code with its own datasets, differed on the energies between states and tops by a mean 0.02 eV (1% of their mean size) and at most 0.14 eV, in 122 cases, and in r²SCAN+rVV10 by a mean 0.02 eV (1% of their mean size) and at most 0.15 eV, in 122 cases. It didn't repeat the formation energies.", "On lattice sites, a larger slab moved those differences in rev-vdW-DF2 by a mean 0.11 eV (13% of their mean size) and at most 0.53 eV, in 18 cases, and the formation energies by a mean 0.09 eV (5% of their mean size) and at most 0.59 eV, in 20 cases.", "Between the atoms, a larger slab moved those differences in rev-vdW-DF2 by a mean 0.08 eV (4% of their mean size) and at most 0.37 eV, in 9 cases, and the formation energies by a mean 0.05 eV (4% of their mean size) and at most 0.20 eV, in 9 cases.", "With three times the starts, on the same potential, 1 of 119 states and 1 of 15 tops were new or over 0.05 eV lower."], "sites": [{"site_under_the_outermost_atoms_Å": 1.0, "the_guest_lies": "beside or over the vacancy, rather than in it", "formation_energy_eV": {"rev-vdW-DF2": 0.62, "RPBE": 0.93, "BEEF-vdW": 0.81, "r²SCAN+rVV10": 0.74, "range": "0.31 eV, 40% of their mean size", "signs": "agree"}, "energy_over_that_at_4.0_Å_eV": {"rev-vdW-DF2": -0.92, "RPBE": -0.71, "BEEF-vdW": -0.76, "r²SCAN+rVV10": -1.02, "range": "0.31 eV, 36% of their mean size", "signs": "agree"}, "in_rev-vdW-DF2": {"move_off_the_site_Å": 1.41, "height_over_the_clean_face's_outermost_atoms_Å": 0.24, "nearest_neighbours_Å": {"Pt": [2.71, 2.89], "Si": [2.74, 2.8, 2.85, 3.02]}, "bader_charge_e": 1.41, "largest_move_of_a_film_atom_Å": 0.35, "it_and_its_neighbours_Å": "Mg 0.00 0.00 0.24; Pt 2.00 1.13 -1.20; Si 0.55 -2.64 -0.21; Si -0.21 1.67 -1.99; Si -2.53 -1.26 -0.13; Pt -2.38 1.01 -1.06; Si 1.86 -1.19 -1.83"}}, {"site_under_the_outermost_atoms_Å": 4.0, "the_guest_lies": "in the site", "formation_energy_eV": {"rev-vdW-DF2": 1.54, "RPBE": 1.64, "BEEF-vdW": 1.57, "r²SCAN+rVV10": 1.76, "range": "0.22 eV, 14% of their mean size", "signs": "agree"}, "in_rev-vdW-DF2": {"move_off_the_site_Å": 0.47, "height_over_the_clean_face's_outermost_atoms_Å": -3.57, "nearest_neighbours_Å": {"Si": [2.55, 2.6, 2.67, 2.69, 2.7, 2.77], "Pt": [2.69, 2.74, 2.77, 3.02]}, "bader_charge_e": 1.54, "largest_move_of_a_film_atom_Å": 0.27, "it_and_its_neighbours_Å": "Mg 0.00 0.00 -3.57; Si 0.15 2.50 -3.10; Si 2.52 -0.47 -3.10; Si 1.13 -1.91 -5.05; Pt -1.12 -2.39 -4.09; Si -0.83 -1.68 -1.64; Si -2.17 -0.46 -5.11; Pt -0.71 0.70 -1.02; Si 1.09 0.57 -6.05; Pt -2.04 1.80 -4.09; Pt 2.31 1.85 -4.17"}}], "run_times": ["rev-vdW-DF2 single points on a crystal at several volumes in VASP, 3 runs (1 to 8 atoms): 353 to 790 s each on 16 vCPUs (AMD EPYC, Intel Xeon).", "RPBE single points on a crystal at several volumes in VASP, 3 runs (1 to 8 atoms): 21 to 208 s each on 16 vCPUs (AMD EPYC).", "BEEF-vdW single points on a crystal at several volumes in VASP, 3 runs (1 to 8 atoms): 449 to 862 s each on 16 vCPUs (AMD EPYC).", "r²SCAN+rVV10 single points on a crystal at several volumes in VASP, 3 runs (1 to 8 atoms): 132 to 845 s each on 16 vCPUs (AMD EPYC).", "a search with the learned potential PET-MAD, 3 runs (64 atoms): 63 to 73 s each on 16 vCPUs (AMD EPYC).", "rev-vdW-DF2 relaxation of a slab in VASP, with the learned potential PET-MAD choosing the steps, 4 runs (64 atoms): 689 to 879 s each on 16 vCPUs (AMD EPYC, Intel Xeon).", "rev-vdW-DF2 single point on a slab in VASP, with Bader's charges by critic2, 3 runs (64 atoms): 338 to 483 s each on 16 vCPUs (AMD EPYC, Intel Xeon).", "RPBE, BEEF-vdW and r²SCAN+rVV10 single points on a slab in VASP, 3 runs (64 atoms): 1,931 to 2,709 s each on 16 vCPUs (AMD EPYC, Intel Xeon).", "rev-vdW-DF2 test for spin in VASP, 3 runs (64 atoms): 1,245 to 4,651 s each on 16 vCPUs (AMD EPYC)."]}